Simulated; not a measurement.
{"formula": "Ba2NiTe3O12", "space_group": "R-3m", "property": "dielectric response", "method": {"name": "r²SCAN+U (U = 2.4 eV on Ni) finite displacements for the vibrations and the Born charges, by forces and Berry phases, and HSE06 perturbation theory for the electronic permittivity, at 0 K, in its magnetic order and averaged over that order's domains", "program": "dft", "known_error": "In our tests of this method on magnetic insulators in which HSE06 gave a value, most of them with a U, the electronic permittivity was typically 5% from the measured one (12 crystals, whose mean errors reached 10%), and the static one typically 7% (15, many measured at room temperature, whose mean errors reached 21%)."}, "notes": ["Perturbation theory here doesn't take r²SCAN with spin, so the electronic permittivity is HSE06's, on the same structure.", "The indices and the reflectance, at normal incidence, hold well below the gap and above the vibrations, and the polarisability is by Clausius and Mossotti's relation. A single permittivity is a mean over directions, and the single index and the reflectance follow from the mean electronic permittivity. The principal indices are listed lowest first, and the birefringence is their spread.", "Tensors have x along a and y in the plane of a and b, and a Born tensor is that of the atom at its site's listed position, with a row for each direction of the field. An element's sites are numbered in the structure's order.", "The listed frequencies are harmonic, at Γ and transverse, with each degenerate set given once, and a negative one is imaginary. Stability away from Γ wasn't calculated.", "The values leave out spin–orbit coupling.", "The remaining notes are on the crystal's structure and ground state.", "In our tests on oxides of divalent Mn or Ni, the gap in r²SCAN with a U was mostly too narrow, by up to 1.8 eV.", "r²SCAN+U can choose the wrong magnetic order, or give one to a crystal that really has none."], "caution": "Some of these results are doubtful; see the notes after them.", "values": {"static_permittivity": null, "electronic_permittivity": 3.61, "ionic_permittivity": null, "refractive_index": 1.9, "principal_refractive_indices": [1.895, 1.895, 1.906], "birefringence": 0.011, "reflectance_below_the_gap": 0.096, "electronic_polarisability_Å3_per_formula_unit": 28.8, "static_permittivity_tensor": null, "electronic_permittivity_tensor": [[3.59, 0, 0], [0, 3.59, 0], [0, 0, 3.63]], "born_charges_e": [{"site": "Ba", "mean": 2.78, "tensor": [[2.72, 0, 0], [0, 2.72, 0], [0, 0, 2.91]]}, {"site": "Ni", "mean": 2.13, "tensor": [[2.11, 0, 0], [0, 2.11, 0], [0, 0, 2.18]]}, {"site": "Te", "mean": 5.31, "tensor": [[5.24, 0, 0], [0, 6.46, 0.87], [0, -0.11, 4.23]]}, {"site": "O1", "mean": -2.14, "tensor": [[-1.98, -0.95, -0.11], [-0.95, -3.07, 0.06], [-0.15, 0.09, -1.38]]}, {"site": "O2", "mean": -1.79, "tensor": [[-1.86, 0.35, 0.06], [0.35, -1.45, -0.03], [0.13, -0.08, -2.07]]}], "infrared_active_frequencies_cm-1": [-35, 46, 162, 174, 210, 215, 256, 281, 325, 329, 384, 447, 479, 481, 677, 743, 782], "permittivity_that_each_adds": null, "other_optical_frequencies_cm-1": [44, 57, 71, 128, 203, 215, 247, 260, 340, 420, 444, 500, 649, 661, 724, 783, 803], "highest_polar_longitudinal_frequency_cm-1": 807}, "structure": {"cell": {"a": 7.278, "c": 16.966}, "sites": [["Ba", "6c", 0, 0, 0.356], ["Ni", "3a", 0, 0, 0], ["Te", "9d", 0.5, 0, 0.5], ["O", "18h", 0.1315, 0.8685, 0.1904], ["O", "18h", 0.1406, 0.8594, 0.9409]], "relaxed_in": "r²SCAN+U (U = 2.4 eV on Ni)", "starting_structure": "a calculated one from the Alexandria database"}, "ground_state": {"method": "r²SCAN+U", "program": "dft", "energy_above_hull_meV_per_atom": 52, "magnetic_order": "antiferromagnetic", "kind_of_order_is_decided_in_this_method": false}, "notes_on_the_results": {"notes": ["The static permittivity is too unsure to count as a result. A vibration at Γ is imaginary, at 35i cm⁻¹, so in r²SCAN+U the crystal would distort, unless zero-point motion or heat holds it. The ions' response holds only at a minimum. Moving the atoms along the vibration at 35i cm⁻¹ would lower the space group to Cm or C2, or further, depending on how its components are combined. From the electrons and the real vibrations alone, the static permittivity would be 10.3 in the plane of a and b and 28.8 along c, with a mean of 16.4. That leaves out a polar vibration that came out imaginary or at zero, so a real crystal's value may be far higher for a field along that vibration's dipole.", "The lowest optical vibration's kinetic energy is 66% Ba, 18% Te and 14% O, and the highest one's 100% O.", "The structure's symmetry forbids piezoelectricity.", "For comparison, the crystal was relaxed again and calculated wholly in PBEsol, with a U of 6.2 eV on Ni. Its volume there is 1.4% larger. Its gap on the k-mesh is then 1.46 eV. That gives a mean electronic permittivity of 4.26 and no firm static one, with the lowest vibration at 19 cm⁻¹. That relaxation, and any run in PBEsol with phonons or Berry phases, count in this record's times, but not in its values.", "The remaining notes are on the crystal's structure and ground state.", "The magnetic order is undecided, since the lowest states are too close to rank with confidence. The spins lie 7.0 Å or more apart and hardly couple, so they would be paramagnetic at all but the lowest temperatures.", "The gap depends on the order: in r²SCAN+U and on the same k-points, another state, with a net moment of 2.0 μB per formula unit, has a gap that is 0.10 eV narrower."]}, "run_times": {"this_property": ["r²SCAN+U finite-difference Γ-point phonons with their ground state (36 atoms, 32 k-points, spin-polarised): 13 min on 16 vCPUs (AMD EPYC).", "r²SCAN+U single point with Berry-phase polarisation, 32 runs (36 atoms, 4×4×4 k-mesh, spin-polarised): 19 s to 1.9 min each on 16 vCPUs (AMD EPYC), summing to 41 min.", "HSE06 single point (36 atoms, 15 k-points, spin-polarised): 41 s on 16 vCPUs (AMD EPYC).", "HSE06 DFPT permittivity and Born charges with their ground state (36 atoms, 15 k-points, spin-polarised): 80 min on 32 vCPUs (AMD EPYC).", "PBEsol+U single point, 2 runs (36 atoms, spin-polarised): 13 s (24 k-points) and 21 s (75 k-points) on 16 vCPUs (AMD EPYC).", "PBEsol+U relaxation (36 atoms, 24 k-points, spin-polarised, 7 steps): 21 s on 16 vCPUs (AMD EPYC).", "PBEsol+U single point with band energies, 2 runs (36 atoms, 75 k-points, spin-polarised): 20 s (bands at 5 k-points) and 44 s (bands at 54 k-points) on 16 vCPUs (AMD EPYC).", "PBEsol+U DFPT Γ-point phonons, permittivity and Born charges with their ground state (36 atoms, 50 k-points, further k-points of its own for the field's response, spin-polarised): 6.2 min on 16 vCPUs (AMD EPYC).", "Together these used 60 vCPU-hours."]}}